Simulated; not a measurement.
{"formula": "Rb2LiGaBr6", "space_group": "Fm-3m", "property": "refractive index and optical absorption", "method": {"name": "r²SCAN+rVV10 by independent particles, moved to HSE06's gap, without excitons, local fields, phonons or spin–orbit coupling", "program": "dft", "known_error": "In our tests on 54 crystals with direct gaps over 1.2 eV, it missed the refractive index measured below the gap by 3% on average, while Abbe numbers were about a quarter too high, and absorption near the edge was often only half the measured."}, "notes": ["The onsets share the error of HSE06's gap. In our tests on 31 oxides and halides of Zn, Cd, Ga, In, Ge, Sn or Sb, HSE06's gap was nearly always narrower than the measured one, by 0.55 eV on average.", "The remaining notes are on the crystal's structure and ground state.", "The gap of a halide in r²SCAN+rVV10 is typically 25 to 35% too narrow, by our tests."], "caution": "Some of these results are doubtful; see the notes after them.", "structure": {"cell": {"a": 10.472}, "sites": [["Rb", "8c", 0.25, 0.25, 0.25], ["Li", "4a", 0, 0, 0], ["Ga", "4b", 0.5, 0.5, 0.5], ["Br", "24e", 0.2579, 0, 0]], "relaxed_in": "r²SCAN+rVV10", "starting_structure": "a calculated one from the Open Quantum Materials Database"}, "values": {"refractive_index_at_long_wavelengths": 1.88, "electronic_permittivity": 3.54, "refractive_index_at_589_nm": 1.95, "abbe_number": null, "onset_of_direct_absorption_at_1_per_μm_eV": 2.95, "onset_above_band_gap_eV": 0.54, "onset_of_direct_absorption_at_10_per_μm_eV": 3.77, "direct_absorption_at_589_nm_per_μm": 0, "efficiency_of_an_ideal_solar_cell_0.5_μm_thick_by_direct_absorption_percent": 4.1}, "ground_state": {"method": "r²SCAN+rVV10", "program": "dft", "energy_above_hull_meV_per_atom": 61, "magnetic_order": "none"}, "notes_on_the_results": {"notes": ["Every transition is moved up by 0.66 eV, which makes the least direct gap 2.42 eV, as in HSE06. That is also its band gap.", "The transition across r²SCAN+rVV10's least direct gap, at Γ, is forbidden or nearly so: its Kane energy 2|p|²/m is under 0.01 eV. The first transition at that point whose mean Kane energy is 1 eV or more lies 0.52 eV higher.", "Direct absorption that is under 1 per μm, but can still matter in a thick piece, begins at the least direct gap of 2.42 eV.", "Up to 9 eV, the mean ε₂, smoothed by 0.1 eV, has peaks of 1.3 at 3.9 eV and 3.6 at 6.7 eV.", "The index rises by 0.0612 from 656 to 486 nm, for an Abbe number of 15.5, which doesn't count, since the crystal absorbs at or near those wavelengths.", "Sunlight (AM1.5G) offers 7.3 mA/cm² above the band gap of 2.42 eV, of which a film 500 nm thick on a mirror, with no reflection at its front, absorbs 2.1. With only the radiative loss of a perfect absorber with that gap, a film's efficiency would be 4.1%.", "Spin–orbit coupling, which is left out, narrows the band gap by 0.10 eV, and may move the onsets by as much."]}, "run_times": {"this_property": ["HSE06 single point with band energies (10 atoms, 3×3×3 k-mesh, bands at 3 k-points): 8 s on 16 vCPUs (Intel Xeon).", "r²SCAN+rVV10 single point with independent-particle optics (10 atoms, 4×4×4 k-mesh, 90 bands, k·p interpolation between the k-points): 33 s on 4 vCPUs (Intel Xeon).", "r²SCAN+rVV10 single point with independent-particle optics (10 atoms, 4×4×4 k-mesh, 1 k-point for the optics, 19 empty bands): 18 s on 4 vCPUs (Intel Xeon).", "Together these used 5.5 vCPU-minutes."]}}